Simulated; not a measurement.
{"formula": "TlY(AsO4)2", "space_group": "I-4m2", "property": "electric field gradients and quadrupole couplings", "method": {"name": "r²SCAN", "program": "dft", "known_error": "In our tests on 74 crystals, 83 quadrupole couplings of various elements lay typically 10% from the measured ones, and within 25% four times in five, though small ones can be far off."}, "notes": ["The gradients are for atoms at rest. Vzz is the tensor's principal value of largest size. A coupling is the size of eQVzz/h, for the isotope's tabulated quadrupole moment Q (Stone, IAEA, INDC(NDS)-0833, 2021). A site's number counts its element's sites in the structure's order.", "Spin–orbit coupling is left out, which can move the gradients at and beside Tl. In our tests it moved some heavy elements' by next to nothing, and Bi's in Bi₂Se₃ by over half.", "We haven't compared a gradient at Tl with measurement, so the known error doesn't cover it.", "The remaining notes are on the crystal's structure and ground state.", "The gap in r²SCAN is typically 20 to 30% too narrow, by our tests."], "values": {"sites": {"Tl": {"Vzz_1e21_V_per_m2": -4.09, "asymmetry": 0.0}, "Y": {"Vzz_1e21_V_per_m2": -2.0, "asymmetry": 0.0}, "As1": {"Vzz_1e21_V_per_m2": -3.33, "asymmetry": 0.0, "Vzz_axis": "along c", "isotope": "75As", "quadrupole_coupling_size_MHz": 25.0, "highest_NQR_line_MHz": 12.5}, "As2": {"Vzz_1e21_V_per_m2": -3.83, "asymmetry": 0.0, "Vzz_axis": "along c", "isotope": "75As", "quadrupole_coupling_size_MHz": 28.8, "highest_NQR_line_MHz": 14.4}, "O1": {"Vzz_1e21_V_per_m2": 12.6, "asymmetry": 0.4, "isotope": "17O", "quadrupole_coupling_size_MHz": 7.79, "highest_NQR_line_MHz": 2.27}, "O2": {"Vzz_1e21_V_per_m2": 13.9, "asymmetry": 0.29, "isotope": "17O", "quadrupole_coupling_size_MHz": 8.59, "highest_NQR_line_MHz": 2.54}}}, "structure": {"cell": {"a": 7.079, "c": 6.281}, "sites": [["Tl", "2a", 0, 0, 0], ["Y", "2c", 0, 0.5, 0.25], ["As", "2b", 0, 0, 0.5], ["As", "2d", 0, 0.5, 0.75], ["O", "8i", 0.1813, 0, 0.675], ["O", "8i", 0.3208, 0, 0.0716]], "relaxed_in": "r²SCAN", "starting_structure": "a calculated one from the Alexandria database"}, "ground_state": {"method": "r²SCAN", "program": "dft", "energy_above_hull_meV_per_atom": 14, "magnetic_order": "none"}, "notes_on_the_results": {"notes": ["By Löwdin's projections, As1's p orbital along the axis of Vzz holds 0.65 electrons, and the two across it 0.67 each on average; As2's p orbital along the axis of Vzz holds 0.65 electrons, and the two across it 0.67 each on average. These counts move charge from anions to cations, so they compare only between sites with like neighbours, and to about 0.03 electron. In our tests an imbalance of under 0.2 electron followed the gradient poorly."]}, "run_times": {"this_property": ["r²SCAN single point with electric field gradients (12 atoms, 256 k-points): 15 s on 4 vCPUs (Intel Xeon).", "r²SCAN single point (12 atoms, 256 k-points): 22 s on 4 vCPUs (Intel Xeon).", "Together these used 2.5 vCPU-minutes."]}}